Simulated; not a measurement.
{"formula": "Cs2Pt3S4", "space_group": "Fmmm", "property": "dielectric response", "method": {"name": "r²SCAN perturbation theory for the field, and r²SCAN+rVV10 finite displacements for the vibrations, at 0 K", "program": "dft", "known_error": "In our tests against measurements, in r²SCAN, electronic permittivities over 5, in transition metals' compounds, were typically 16% too high (12 crystals), and static ones under 20 in those compounds were 13% off (10, mostly measured at room temperature)."}, "notes": ["The indices and the reflectance, at normal incidence, hold well below the gap and above the vibrations, and the polarisability is by Clausius and Mossotti's relation. A single permittivity is a mean over directions, and the single index and the reflectance follow from the mean electronic permittivity. The principal indices are listed lowest first, and the birefringence is their spread.", "Tensors have x along a and y in the plane of a and b, and a Born tensor is that of the atom at its site's listed position, with a row for each direction of the field. An element's sites are numbered in the structure's order.", "The listed frequencies are harmonic, at Γ and transverse, with each degenerate set given once. Stability away from Γ wasn't calculated.", "The values leave out spin–orbit coupling.", "The remaining notes are on the crystal's structure and ground state.", "The gap in r²SCAN+rVV10 is typically 20 to 30% too narrow, by our tests."], "caution": "The crystal's structure or ground state is in some doubt; see the notes after the results.", "structure": {"cell": {"a": 6.414, "b": 10.937, "c": 13.447}, "sites": [["Cs", "8i", 0, 0, 0.3444], ["Pt", "4a", 0, 0, 0], ["Pt", "8e", 0.25, 0.25, 0], ["S", "16m", 0, 0.168, 0.1098]], "relaxed_in": "r²SCAN+rVV10", "starting_structure": "a measured one from the Crystallography Open Database"}, "values": {"static_permittivity": 8.44, "electronic_permittivity": 5.88, "ionic_permittivity": 2.57, "refractive_index": 2.42, "principal_refractive_indices": [2.039, 2.588, 2.604], "birefringence": 0.565, "reflectance_below_the_gap": 0.173, "electronic_polarisability_Å3_per_formula_unit": 34.9, "static_permittivity_tensor": [[9.33, 0, 0], [0, 9.36, 0], [0, 0, 6.64]], "electronic_permittivity_tensor": [[6.7, 0, 0], [0, 6.78, 0], [0, 0, 4.16]], "born_charges_e": [{"site": "Cs", "mean": 1.48, "tensor": [[1.43, 0, 0], [0, 1.61, 0], [0, 0, 1.39]]}, {"site": "Pt1", "mean": 0.35, "tensor": [[-0.75, 0, 0], [0, 1.5, 0], [0, 0, 0.31]]}, {"site": "Pt2", "mean": 0.37, "tensor": [[0.98, 0.98, 0], [1.07, -0.19, 0], [0, 0, 0.33]]}, {"site": "S", "mean": -1.01, "tensor": [[-1.01, 0, 0], [0, -1.09, 0.1], [0, 0.04, -0.94]]}], "infrared_active_frequencies_cm-1": [59, 60, 68, 69, 106, 121, 123, 178, 259, 266, 283, 284, 316], "permittivity_that_each_adds": [0.75, 0.72, 0.72, 0.01, 0.0, 0.0, 0.0, 0.0, 0.04, 0.06, 0.14, 0.12, 0.0], "other_optical_frequencies_cm-1": [53, 65, 70, 108, 261, 269, 270, 300, 302, 320, 392], "highest_polar_longitudinal_frequency_cm-1": 316}, "ground_state": {"method": "r²SCAN+rVV10", "program": "dft", "energy_above_hull_meV_per_atom": 0, "magnetic_order": "none"}, "notes_on_the_results": {"notes": ["Of the 2.57 that the ions add to the mean permittivity, 0.75 comes from the vibration at 59 cm⁻¹ (kinetic energy 72% Cs and 24% Pt), 0.72 from that at 60 cm⁻¹ (72% Cs and 24% Pt) and 0.72 from that at 68 cm⁻¹ (73% Cs and 23% Pt). The polar vibrations' mean frequency, weighted by what each adds and taken over inverse squares, is 67 cm⁻¹.", "The lowest optical vibration's kinetic energy is 100% Cs, and the highest one's 100% S.", "The structure's symmetry forbids piezoelectricity.", "The remaining notes are on the crystal's structure and ground state.", "Learned potentials relaxed some other structures of this formula and put them higher, and DFT didn't calculate them, so one may still be lower."]}, "run_times": {"this_property": ["r²SCAN+rVV10 finite-difference Γ-point phonons with their ground state (9 atoms, 60 k-points): 35 s on 16 vCPUs (AMD EPYC).", "r²SCAN DFPT permittivity and Born charges with their ground state (9 atoms, 60 k-points, further k-points of its own for the field's response): 14 s on 16 vCPUs (AMD EPYC).", "Together these used 13 vCPU-minutes."]}}